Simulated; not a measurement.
{"formula": "Mg4Ag3", "space_group": "R-3", "property": "Bader charges", "method": {"name": "r²SCAN, with Bader's analysis of the density", "program": "our DFT code", "known_error": "In our tests on over 100 crystals, our DFT code's and VASP's mean charges of an element differed by 0.01 e in the median, and by about 0.3 e at most, in perchlorates, where our DFT code's match a calculation with all the electrons."}, "notes": ["Sites are numbered by element in the order of the structure's list, and are given only where an element's atoms differ by 0.05 e or more.", "A Bader charge is not an oxidation state: in a salt it's usually smaller, and in an alloy it also counts how the atoms share the space.", "Our own script averages the atoms' charges, and gives any maximum of the density on a bond between two like atoms of a non-metal or metalloid to those atoms.", "Electrons between the atoms, as in an electride, count as an atom's unless the density has a maximum there."], "structure": {"cell": {"a": 12.454, "c": 5.78}, "sites": [["Mg", "3a", 0, 0, 0], ["Mg", "3b", 0, 0, 0.5], ["Mg", "18f", 0.0505, 0.2478, 0.1749], ["Ag", "18f", 0.0492, 0.233, 0.6805]], "relaxed_in": "r²SCAN", "starting_structure": "a calculated one from the Alexandria database"}, "values": {"mean_charges_e": {"Mg": 1.48, "Ag": -1.97}, "charges_of_unlike_sites_e": {"Mg1": 1.18, "Mg2": 1.51, "Mg3": 1.53}, "mean_basin_volumes_Å3": {"Mg": 7.0, "Ag": 33.9}}, "ground_state": {"method": "r²SCAN", "program": "our DFT code", "energy_above_hull_meV_per_atom": 6, "magnetic_order": "none"}, "run_times": {"this_property": ["Our DFT code, r²SCAN single point with Bader charges (14 atoms, 320 k-points): 19 s on 16 vCPUs (Intel Xeon)."]}}